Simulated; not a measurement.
{"formula": "TeSe", "space_group": "P1", "property": "vacancy", "of": {"defect": "Se vacancy", "site": ["Se", "1a", 0.504, 0.23, 0.6816], "charge": 0}, "method": {"name": "r²SCAN+rVV10 supercell, relaxed in a fixed cell", "program": "dft", "known_error": "In 25 pure metals the vacancy's energy was 0.3 eV from the measured one on average and up to 1.1 eV off, and five vacancies other than O's in compounds with a gap were 0.2 to 1.1 eV too low; no alloy or metallic compound was checked, and of magnetic compounds only two oxides, whose O vacancies were 0.3 and 0.9 eV too high."}, "notes": ["It is in a supercell of 60 atoms that repeats every 11.7 Å.", "In the compound the chemical potential of Se is at most its element's, and wherever it is lower, the vacancy costs less by as much.", "Only the neutral defect was calculated, though in a crystal with a gap a charged one may cost less.", "An element's sites are numbered in the order in which the structure lists them.", "The values leave out spin–orbit coupling.", "The remaining notes are on the crystal's structure and ground state.", "Without spin–orbit coupling, a narrow gap in r²SCAN+rVV10 of a compound of Sb, Te, Hg or Tl can be too wide as well as too narrow.", "With spin–orbit coupling a gap in r²SCAN+rVV10 is usually too narrow, so it needn't be nearer the real one than the gap without."], "values": {"formation_energy_with_its_atom_put_in_its_element_eV": 1.1, "element_as": "trigonal Se (space group P3_121)", "change_of_net_moment_muB": 0.0}, "structure": {"cell": {"a": 4.314, "b": 4.361, "c": 10.986, "alpha": 89.07, "beta": 89.46, "gamma": 61.12}, "sites": [["Te", "1a", 0, 0, 0], ["Te", "1a", 0.0043, 0.9924, 0.5149], ["Te", "1a", 0.7362, 0.7229, 0.336], ["Se", "1a", 0.5047, 0.2229, 0.1666], ["Se", "1a", 0.504, 0.23, 0.6816], ["Se", "1a", 0.7339, 0.7725, 0.8357]], "relaxed_in": "r²SCAN+rVV10", "starting_structure": "a calculated one from the Materials Project"}, "ground_state": {"method": "r²SCAN+rVV10", "program": "dft", "energy_above_hull_meV_per_atom": 2, "magnetic_order": "none"}, "notes_on_the_results": {"notes": ["Of the sites that DFT relaxed, the cheapest is Se2. With no atom moved, it would take 1.34 eV in a run without spin, and perhaps far less with spin.", "Relaxing moves the nearest atoms: 1 Se by 0.26 Å inwards; 1 Te by 0.46 Å outwards. The distances that shorten by 0.4 Å or more, to under 3.6 Å, are 1 Te–Te from 3.40 to 2.88 Å and 1 Se–Te from 3.34 to 2.92 Å.", "The crystal's gap in r²SCAN+rVV10 is 0.65 eV, and the vacancy leaves no level deep in it, and no free electrons or holes.", "A learned potential (PET-OMat) gave DFT its first guesses, and found no other low minimum by pushing the atoms around this vacancy. From the undistorted crystal, DFT reached the same energy. Also relaxed: Se1 from a pushed guess, 0.13 eV higher (its largest move is Te's 2.33 Å and its shortest new contact is Te–Te at 2.79 Å); Se3, 0.22 eV higher (its largest move is Se's 0.69 Å and its shortest new contact is Se–Te at 2.80 Å); Se1 from its first guess, 0.27 eV higher (its largest move is Te's 0.31 Å)."]}, "run_times": {"this_property": ["The learned potential PET-OMat, relaxations of a supercell with a vacancy (59 atoms, 3 defect positions): 67 s on 16 vCPUs (AMD EPYC).", "r²SCAN+rVV10 relaxation in a fixed cell, 9 runs (8 k-points): from 68 s (60 atoms, 7 steps) to 3.2 min (59 atoms, spin-polarised, 7 steps) on 16 vCPUs (AMD EPYC), summing to 17 min.", "r²SCAN+rVV10 single point, 19 runs (59 atoms): from 37 s (8 k-points) to 2.4 min (8 k-points, spin-polarised) on 16 vCPUs (AMD EPYC), summing to 30 min.", "r²SCAN+rVV10 single point, 2 runs (6 atoms): 10 s (80 k-points) and 33 s (360 k-points) on 4 vCPUs.", "Together these used 13 vCPU-hours.", "Its runs, timed or not, include those on the perfect crystal, but not any shared ones behind its element's energy."]}}